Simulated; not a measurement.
{"formula": "KAgTeI6", "space_group": "P312", "property": "electric field gradients and quadrupole couplings", "method": {"name": "r²SCAN+rVV10", "program": "dft", "known_error": "In our tests on 74 crystals, 83 quadrupole couplings of various elements lay typically 10% from the measured ones, and within 25% four times in five, though small ones can be far off."}, "notes": ["The gradients are for atoms at rest. Vzz is the tensor's principal value of largest size. A coupling is the size of eQVzz/h, for the isotope's tabulated quadrupole moment Q (Stone, IAEA, INDC(NDS)-0833, 2021).", "Spin–orbit coupling is left out, which can move the gradients at and beside Te and I. In our tests it moved some heavy elements' by next to nothing, and Bi's in Bi₂Se₃ by over half.", "The remaining notes are on the crystal's structure and ground state.", "r²SCAN+rVV10 puts Cu's and Ag's filled d levels too high, so such a compound's gap is typically 1 to 2 eV too narrow, and can close.", "With spin–orbit coupling a gap in r²SCAN+rVV10 is usually too narrow, so it needn't be nearer the real one than the gap without."], "structure": {"cell": {"a": 7.691, "c": 7.37}, "sites": [["K", "1a", 0, 0, 0], ["Ag", "1d", "1/3", "2/3", 0.5], ["Te", "1f", "2/3", "1/3", 0.5], ["I", "6l", 0.3697, 0.0049, 0.7333]], "relaxed_in": "r²SCAN+rVV10", "starting_structure": "a calculated one from the Alexandria database"}, "values": {"sites": {"K": {"Vzz_1e21_V_per_m2": -0.32, "asymmetry": 0.0, "isotope": "39K", "quadrupole_coupling_size_MHz": 0.467, "highest_NQR_line_MHz": 0.234}, "Ag": {"Vzz_1e21_V_per_m2": 0.27, "asymmetry": 0.0}, "Te": {"Vzz_1e21_V_per_m2": 0.63, "asymmetry": 0.0}, "I": {"Vzz_1e21_V_per_m2": 59.3, "asymmetry": 0.34, "Vzz_axis": "towards a neighbouring Te", "isotope": "127I", "quadrupole_coupling_size_MHz": 987, "highest_NQR_line_MHz": 290}}}, "ground_state": {"method": "r²SCAN+rVV10", "program": "dft", "energy_above_hull_meV_per_atom": 58, "magnetic_order": "none"}, "notes_on_the_results": {"notes": ["By Löwdin's projections, I's p orbital along the axis of Vzz holds 1.50 electrons, and the two across it 1.92 each on average. These counts move charge from anions to cations, so they compare only between sites with like neighbours, and to about 0.03 electron. In our tests such counts followed large changes of a gradient, but not always those of about 10%."]}, "run_times": {"this_property": ["r²SCAN+rVV10 single point with electric field gradients (9 atoms, 5×5×5 k-mesh): 38 s on 4 vCPUs (Intel Xeon).", "r²SCAN+rVV10 single point (9 atoms, 5×5×5 k-mesh): 66 s on 4 vCPUs (Intel Xeon).", "Together these used 6.9 vCPU-minutes."]}}